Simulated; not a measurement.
{"formula": "TaVMoRu", "space_group": "P4mm", "property": "optical response and colour of a metal", "method": {"name": "r²SCAN", "program": "dft", "known_error": "In our tests on 21 metals, its reflectance near 633 nm missed the measured one by 4 percentage points in the median, but by 19 to 28 in copper, TiN and AuAl₂, and in an earlier test by 38 in VN."}, "notes": ["The spectrum is that of independent particles, without local fields or spin–orbit coupling. The free electrons' damping isn't calculated, but taken as 0.1 eV. The transitions between bands are smeared by 0.1 eV, and their lifetimes, which would smooth peaks and dips, are left out.", "A reflectance is a flat surface's at normal incidence, and the colour is that of its mirror reflection in daylight. They and ε are means over polarisations. The film is free-standing and has that mean ε, and the sunlight is AM1.5G. The sphere is far smaller than the wavelength, and a value for a range is a mean over photon energy.", "The lowest plasmon is taken as the first energy at which ε₁ rises through zero with an ε₂ under 2, or under 5 if that zero is sharp. The strongest peak of energy loss can lie far higher. Over 8 eV ε₁ often grazes zero, so the plasmon can be many eV wide, and another zero could have counted. Its energy hasn't been tested against measurement."], "values": {"unscreened_plasma_energy_of_free_electrons_eV": 4.16, "least_unscreened_plasma_energy_over_polarisations_eV": 4.01, "polarisation_of_plasmon_and_onset": "none, as they are those of the mean ε", "lowest_plasmon_eV": 11.0, "interband_onset_eV": null, "reflectance_percent": {"450 nm": 59, "550 nm": 61, "633 nm": 63, "650 nm": 64}, "permittivity_at_633_nm": {"ε1": -1.0, "ε2": 35}, "interband_ε2": {"0.5 eV": 61, "0.75 eV": 43, "1 eV": 40, "1.25 eV": 63, "1.5 eV": 60, "2 eV": 35, "3 eV": 23, "5 eV": 14}, "plasmonic_quality_−ε1/ε2_at_633_nm": 0.03, "colour_CIELAB": {"L*": 83, "a*": 0, "b*": 2, "C*": 2}, "sunlight_absorbed_by_an_opaque_piece_percent": 36, "daylight_through_a_10_nm_film_percent": 12, "width_of_hyperbolic_range_eV": 0.0, "absorption_of_a_small_sphere_in_water_um2_per_um3": {"400 to 700 nm": 9.2, "700 to 1350 nm": 2.4}, "mean_interband_ε2_from_800_to_2500_nm": 52}, "structure": {"cell": {"a": 3.109, "c": 6.228}, "sites": [["Ta", "1a", 0, 0, 0], ["V", "1a", 0, 0, 0.4959], ["Mo", "1b", 0.5, 0.5, 0.266], ["Ru", "1b", 0.5, 0.5, 0.7464]], "relaxed_in": "r²SCAN", "starting_structure": "a calculated one from the Alexandria database"}, "ground_state": {"method": "r²SCAN", "program": "dft", "energy_above_hull_meV_per_atom": 50, "magnetic_order": "none"}, "notes_on_the_results": {"notes": ["The free electrons' plasma energy is 4.16 eV (4.2 across c and 4.0 along c). The mean ε₁ first rises through zero at 0.71 eV, but with an ε₂ of 52 that is too damped to count as a plasmon. The lowest zero that is sharp, or has little loss, is the plasmon at 11.00 eV.", "Up to 8 eV, the mean ε₂ of the transitions between bands has a local peak of 65 at 1.4 eV. It is already over 1 at 0.3 eV, the lowest energy that is looked at, so no onset is given. A clear window, in which it stays under 1 just above the plasmon, is looked for only where the plasmon lies under 5 eV.", "The absorption of a small sphere of it in water has no strong, clear peak between 0.5 and 5 eV, but rises to 33 μm² per μm³ by 5 eV. The sphere's plasmon needs ε₁ near −3.5 and a small ε₂.", "From 3.26 eV to 3.76 eV, ε₁ is negative for one polarisation and positive for another, and that is the widest of several such stretches. But to count as hyperbolic it has to be larger in size than ε₂ in both, and no such range is 0.05 eV wide. Within that stretch it comes nearest at 3.39 eV, where ε is −2.9 + 25i across c and 2.5 + 24i along c."]}, "run_times": {"this_property": ["r²SCAN single point with independent-particle optics (4 atoms, 968 k-points, 484-point k-mesh for the optics, 69 bands, k·p interpolation between the k-points): 40 s on 4 vCPUs (AMD EPYC)."]}}